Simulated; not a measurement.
{"material": "amorphous SiO₂/largely crystalline HfO₂ with an oxide layer of 75% Ti and 25% Te", "family": "dipole layers between amorphous silica and largely crystalline hafnia", "design": {"dopant": "Ti", "codopant": "Te", "share": 25}, "added_cations_1e14_per_cm2": {"Te": 1.81, "Ti": 5.44}, "method": "Learned potentials made this structure. NEP89 quenched the two films, and PET-MAD relaxed them, and then, with every mass set to 25 u, melted the middle of the stack at 5000 K, held it at 3200 K for 4.5 ps, cooled it to 1400 K in 9 ps and then to 100 K, and relaxed it. r²SCAN at 500 eV (PAW, Γ point, dipole correction) then relaxed it for up to 12 steps, towards 0.12 eV/Å. Atoms tagged 0 stayed where the potentials put them, and those tagged 2 moved as one body. The undoped stacks' and crystalline oxides' values were calculated beforehand in the DFT code, with the same PAW files. A threshold shift is the vacuum step of a blank, which is the same stack with a layer of HfO₂, less this stack's.", "check_against_measurements": "This method missed its check: for six elements, differences between mean shifts were 0.32 V off, where 0.25 was allowed and predicting no change gives 0.44. That supports a large change's direction, and not its size. The other quantities are unchecked. No measured shift was compared for Te. Measured with Ti alone, in other stacks: about +0.25 V for 1 nm of its oxide (Maeng et al., Applied Physics Letters 96, 082905, 2010).", "limits": "There is no silicon channel, gate metal or fixed charge, and the layer was put at the interface by hand. The potentials have no explicit long-range electrostatics. PET-MAD's energies favour large dipoles more than r²SCAN's do, so it probably exaggerates differences between layers. The slab's free faces can set its gap. The melt's height is fixed by an assumed volume for each oxide, which the added thickness mostly repeats.", "note": "This is one small glass. Its step scatters from glass to glass by 0.6 to 1.2 V, depending on the layer, so only the mean of many is a prediction. A state's shares are as the DFT code divides it among the atoms, and another division would give other shares.", "zero_of_the_shifts": "The blank only adds HfO₂ to HfO₂, which should shift nothing, yet its vacuum step lies 0.26 ± 0.05 V from that of the stack with no layer, for an unknown cause. So the zero of these shifts is unsure by about that much, and those from the blank were mostly more negative than the measured ones.", "threshold_shift_of_all_cells_V": {"mean": -0.373, "standard_error": 0.063, "cells": 126, "mean_from_the_stack_with_no_layer": -0.104}, "r2SCAN": {"vacuum_step_hafnia_less_silica_eV": -0.804, "slab_gap_eV": 3.168, "highest_filled_state_shares": {"O": 0.95, "Si": 0.0, "Hf": 0.05, "Te": 0.0, "Ti": 0.0}, "lowest_empty_state_shares": {"O": 0.22, "Si": 0.0, "Hf": 0.02, "Te": 0.01, "Ti": 0.74}, "threshold_shift_V": -0.814, "largest_force_left_eV_per_angstrom": 0.096, "dopants": {"Te": {"effective_coordination_number": 2.93, "oxygen_bond_angstrom": 1.886, "share_of_its_oxygens_on_Si": 0.67, "share_of_its_oxygens_on_Hf": 0.0}, "Ti": {"effective_coordination_number": 4.56, "oxygen_bond_angstrom": 1.891, "share_of_its_oxygens_on_Si": 0.29, "share_of_its_oxygens_on_Hf": 0.5}}, "Si_O_Si_bridges": 42, "oxygens_on_one_Si": 12, "O_O_bonds": 0}, "structure_from_the_learned_potentials": {"cell_angstrom": [10.5, 10.5, 30.0], "elements": "O O O O O O Si Si O Si Si O Si Si O O O Si O O O O O Si O Si O O O O O O Si O O Si Si Si O Si O O O O Si O O O Si O O Si Si Si O Si O O O Si O Si O O O Si O O O Si O O O Hf O Hf O O Hf O O O O O Hf Hf O O O O O O Hf O Hf O O O O Hf O O O O O O Hf Hf Hf Hf O O Hf O O O Hf Hf O O O Hf O O O Hf Hf Hf O Hf O O O Hf Hf O O Hf O O O O O Hf O O O O Te O O O O O O Ti O O Ti O O Te Ti Ti Ti Ti O O", "tags": "010010110101110000001111100001100101110110010101000011100010001111111111211221122212122212112112111122211112121122222122212122222121121112112111111111111111111111111111", "positions_angstrom": [[6.141, 8.973, 7.764], [0.548, 3.846, 13.366], [9.391, 1.949, 9.524], [10.166, 5.298, 6.718], [1.0, 7.855, 10.377], [6.963, 2.756, 8.876], [8.321, 3.177, 9.658], [9.455, 2.461, 16.518], [1.742, 6.793, 5.946], [4.718, 8.667, 10.833], [8.683, 5.002, 7.324], [8.618, 0.567, 11.571], [9.877, 4.593, 14.222], [0.088, 9.134, 14.2], [5.403, 3.307, 6.918], [3.148, 7.397, 8.122], [1.824, 9.548, 8.447], [3.17, 6.574, 6.718], [3.683, 3.306, 8.896], [4.172, 9.455, 9.513], [6.201, 8.709, 11.5], [9.131, 3.632, 15.344], [9.41, 6.523, 11.224], [3.535, 3.304, 10.516], [4.507, 7.055, 10.633], [0.199, 6.823, 6.468], [8.494, 9.266, 7.04], [4.538, 7.1, 5.989], [6.724, 8.22, 5.468], [3.729, 1.765, 10.965], [0.065, 5.836, 15.022], [7.877, 6.436, 7.102], [0.592, 8.653, 9.034], [2.108, 3.742, 11.154], [10.077, 9.801, 9.517], [9.024, 0.423, 9.995], [0.341, 7.154, 11.673], [6.378, 8.205, 13.07], [7.638, 0.006, 9.278], [8.129, 6.121, 12.137], [6.387, 9.428, 14.119], [3.407, 5.007, 6.969], [8.854, 4.558, 8.897], [1.357, 6.017, 12.152], [5.357, 8.448, 6.407], [8.666, 5.008, 13.211], [4.016, 9.436, 6.749], [3.766, 1.096, 13.521], [8.147, 7.855, 6.258], [7.968, 3.675, 6.638], [6.979, 1.038, 6.931], [7.304, 10.127, 7.751], [4.433, 0.808, 12.034], [5.385, 5.674, 10.421], [6.004, 1.097, 11.856], [4.506, 4.257, 7.885], [0.11, 7.644, 7.87], [5.345, 5.358, 8.798], [7.768, 7.386, 13.077], [3.329, 9.028, 8.197], [9.567, 7.525, 5.49], [6.842, 2.643, 7.266], [7.849, 3.068, 11.226], [9.168, 9.718, 14.63], [3.977, 9.707, 11.923], [7.515, 1.686, 12.087], [4.645, 4.379, 11.079], [3.413, 3.004, 17.142], [6.866, 5.775, 11.131], [1.812, 4.521, 12.558], [0.704, 8.428, 15.579], [0.089, 8.183, 12.9], [10.355, 3.616, 24.53], [3.182, 9.251, 18.872], [10.354, 7.815, 20.734], [10.353, 10.307, 23.004], [5.104, 9.188, 22.717], [6.779, 5.386, 20.814], [5.218, 6.823, 20.333], [5.103, 6.466, 22.518], [5.104, 3.937, 22.708], [6.852, 3.617, 24.527], [5.123, 3.265, 19.091], [8.603, 9.192, 22.711], [5.011, 1.437, 20.294], [6.854, 5.055, 22.998], [10.356, 6.423, 24.469], [10.351, 1.173, 24.481], [7.35, 2.851, 20.194], [1.603, 9.187, 22.713], [10.366, 5.309, 20.938], [3.319, 5.293, 20.878], [1.603, 7.714, 24.101], [3.293, 2.609, 20.667], [3.21, 4.082, 19.179], [8.604, 3.942, 22.715], [6.145, 0.9, 18.515], [10.468, 0.014, 20.913], [2.793, 0.509, 16.001], [7.073, 9.453, 18.936], [5.111, 1.216, 22.52], [8.604, 6.469, 22.515], [3.351, 8.863, 24.532], [3.783, 0.88, 18.412], [5.176, 8.543, 18.799], [10.32, 2.54, 20.606], [7.046, 4.288, 18.797], [1.604, 2.468, 24.106], [8.546, 6.772, 20.411], [5.103, 7.716, 24.104], [1.262, 10.274, 13.861], [6.278, 6.201, 18.471], [10.356, 5.053, 22.998], [3.354, 6.42, 24.473], [1.608, 6.464, 22.515], [10.352, 8.864, 24.528], [3.354, 10.301, 23.003], [10.336, 9.268, 19.307], [6.853, 6.423, 24.472], [6.854, 8.865, 24.53], [8.605, 1.222, 22.52], [1.632, 1.4, 20.435], [1.606, 3.935, 22.711], [6.881, 7.992, 20.579], [3.355, 3.614, 24.528], [3.355, 5.053, 22.998], [8.603, 7.719, 24.1], [5.105, 2.469, 24.102], [3.356, 1.172, 24.473], [8.598, 1.415, 20.467], [1.6, 1.215, 22.523], [3.395, 0.056, 20.771], [5.82, 4.159, 14.3], [6.854, 10.307, 23.005], [10.374, 4.106, 19.317], [6.798, 0.176, 20.816], [1.441, 5.295, 18.903], [8.604, 2.469, 24.107], [9.119, 3.095, 17.983], [1.55, 2.796, 18.848], [6.858, 1.174, 24.48], [4.767, 5.914, 15.963], [3.359, 7.891, 20.472], [1.645, 6.725, 20.395], [0.508, 2.017, 16.486], [3.895, 5.981, 18.595], [7.602, 1.954, 13.662], [8.703, 8.16, 18.832], [1.58, 6.771, 15.932], [7.169, 9.398, 16.828], [1.423, 0.172, 18.718], [5.722, 1.459, 15.667], [3.146, 4.534, 13.468], [1.453, 8.123, 18.811], [8.315, 1.399, 16.123], [2.152, 1.651, 17.318], [8.784, 5.359, 18.959], [5.227, 7.067, 13.395], [4.491, 5.588, 14.21], [3.421, 8.22, 17.051], [8.808, 0.175, 18.921], [3.082, 10.056, 14.439], [6.803, 2.907, 15.092], [4.803, 6.964, 17.406], [7.55, 10.289, 15.383], [5.196, 2.011, 17.36], [2.742, 6.867, 14.52], [6.519, 3.452, 16.966]]}, "structure_after_r2SCAN": {"cell_angstrom": [10.5, 10.5, 30.0], "elements": "O O O O O O Si Si O Si Si O Si Si O O O Si O O O O O Si O Si O O O O O O Si O O Si Si Si O Si O O O O Si O O O Si O O Si Si Si O Si O O O Si O Si O O O Si O O O Si O O O Hf O Hf O O Hf O O O O O Hf Hf O O O O O O Hf O Hf O O O O Hf O O O O O O Hf Hf Hf Hf O O Hf O O O Hf Hf O O O Hf O O O Hf Hf Hf O Hf O O O Hf Hf O O Hf O O O O O Hf O O O O Te O O O O O O Ti O O Ti O O Te Ti Ti Ti Ti O O", "tags": "010010110101110000001111100001100101110110010101000011100010001111111111211221122212122212112112111122211112121122222122212122222121121112112111111111111111111111111111", "positions_angstrom": [[6.141, 8.973, 7.764], [0.564, 3.876, 13.341], [9.391, 1.949, 9.524], [10.166, 5.298, 6.718], [1.069, 7.874, 10.355], [6.963, 2.756, 8.876], [8.324, 3.177, 9.655], [9.491, 2.659, 16.404], [1.742, 6.793, 5.946], [4.732, 8.683, 10.823], [8.683, 5.002, 7.324], [8.618, 0.572, 11.567], [9.897, 4.697, 14.114], [0.115, 9.262, 14.109], [5.403, 3.307, 6.918], [3.148, 7.397, 8.122], [1.824, 9.548, 8.447], [3.17, 6.574, 6.718], [3.683, 3.306, 8.896], [4.172, 9.455, 9.513], [6.244, 8.762, 11.405], [9.076, 3.778, 15.208], [9.386, 6.688, 11.119], [3.54, 3.325, 10.516], [4.504, 7.07, 10.636], [0.199, 6.823, 6.468], [8.494, 9.266, 7.04], [4.538, 7.1, 5.989], [6.724, 8.22, 5.468], [3.708, 1.788, 10.969], [0.086, 5.932, 14.929], [7.877, 6.436, 7.102], [0.592, 8.653, 9.034], [2.114, 3.798, 11.127], [10.077, 9.801, 9.517], [9.024, 0.422, 9.995], [0.335, 7.225, 11.632], [6.421, 8.334, 12.998], [7.638, 0.006, 9.278], [8.136, 6.236, 12.05], [6.436, 9.605, 13.978], [3.407, 5.007, 6.969], [8.854, 4.558, 8.897], [1.277, 6.043, 12.135], [5.357, 8.448, 6.407], [8.724, 5.11, 13.074], [4.016, 9.436, 6.749], [3.816, 1.132, 13.504], [8.147, 7.855, 6.258], [7.968, 3.675, 6.638], [6.979, 1.038, 6.931], [7.304, 10.127, 7.751], [4.45, 0.833, 12.016], [5.382, 5.695, 10.41], [6.012, 1.149, 11.801], [4.506, 4.257, 7.885], [0.11, 7.644, 7.87], [5.345, 5.358, 8.798], [7.785, 7.474, 13.03], [3.329, 9.028, 8.197], [9.567, 7.525, 5.49], [6.842, 2.643, 7.266], [7.86, 3.085, 11.221], [9.204, 9.894, 14.495], [4.013, 9.729, 11.913], [7.523, 1.701, 12.067], [4.657, 4.398, 11.076], [3.471, 3.268, 16.961], [6.871, 5.828, 11.086], [1.811, 4.57, 12.53], [0.674, 8.525, 15.498], [0.104, 8.28, 12.834], [10.407, 3.934, 24.35], [3.227, 9.535, 18.68], [10.402, 8.131, 20.551], [10.405, 10.625, 22.825], [5.155, 9.506, 22.538], [6.818, 5.702, 20.613], [5.264, 7.146, 20.164], [5.155, 6.784, 22.338], [5.156, 4.255, 22.528], [6.903, 3.935, 24.348], [5.187, 3.565, 18.922], [8.655, 9.51, 22.532], [5.029, 1.716, 20.132], [6.905, 5.373, 22.818], [10.408, 6.741, 24.29], [10.403, 1.491, 24.302], [7.469, 3.193, 19.994], [1.654, 9.505, 22.533], [10.414, 5.628, 20.753], [3.373, 5.606, 20.696], [1.654, 8.032, 23.922], [3.34, 2.918, 20.505], [3.272, 4.373, 19.022], [8.656, 4.26, 22.536], [6.167, 1.178, 18.371], [10.518, 0.322, 20.724], [2.799, 0.653, 15.944], [7.114, 9.742, 18.764], [5.163, 1.534, 22.341], [8.655, 6.787, 22.336], [3.402, 9.181, 24.352], [3.815, 1.208, 18.286], [5.208, 8.84, 18.635], [10.38, 2.845, 20.443], [7.103, 4.611, 18.624], [1.655, 2.786, 23.927], [8.598, 7.08, 20.227], [5.154, 8.034, 23.925], [1.326, 10.352, 13.793], [6.342, 6.534, 18.28], [10.407, 5.371, 22.819], [3.406, 6.738, 24.294], [1.66, 6.782, 22.336], [10.403, 9.182, 24.349], [3.405, 10.619, 22.824], [10.381, 9.565, 19.121], [6.904, 6.741, 24.293], [6.906, 9.183, 24.351], [8.656, 1.539, 22.341], [1.678, 1.698, 20.263], [1.657, 4.253, 22.532], [6.931, 8.306, 20.406], [3.406, 3.932, 24.349], [3.406, 5.371, 22.819], [8.654, 8.037, 23.92], [5.157, 2.787, 23.923], [3.408, 1.49, 24.293], [8.65, 1.716, 20.29], [1.651, 1.532, 22.344], [3.439, 0.354, 20.602], [5.874, 4.366, 14.143], [6.905, 10.625, 22.826], [10.424, 4.398, 19.157], [6.856, 0.493, 20.644], [1.498, 5.578, 18.737], [8.656, 2.787, 23.927], [9.196, 3.367, 17.832], [1.611, 3.089, 18.678], [6.91, 1.492, 24.301], [4.741, 6.064, 15.86], [3.395, 8.205, 20.291], [1.69, 7.026, 20.212], [0.56, 2.285, 16.318], [3.941, 6.291, 18.438], [7.616, 1.958, 13.644], [8.75, 8.451, 18.649], [1.588, 6.888, 15.785], [7.168, 9.652, 16.663], [1.469, 0.475, 18.534], [5.764, 1.723, 15.56], [3.135, 4.638, 13.445], [1.502, 8.41, 18.617], [8.396, 1.544, 16.078], [2.188, 1.925, 17.17], [8.84, 5.663, 18.777], [5.242, 7.235, 13.338], [4.489, 5.747, 14.117], [3.497, 8.495, 16.859], [8.846, 0.461, 18.755], [3.116, 10.129, 14.447], [6.851, 3.14, 14.97], [4.86, 7.235, 17.234], [7.6, 10.527, 15.219], [5.232, 2.312, 17.231], [2.735, 7.03, 14.372], [6.601, 3.728, 16.795]]}, "run_times": ["melt and quench of 2 cells with the learned potential PET-MAD, 64 runs (168 atoms): 2,744 to 5,994 s each on 4 vCPUs (AMD EPYC, Intel Xeon).", "r²SCAN relaxation, 128 runs (168 atoms): 97 to 1,153 s each on 16 vCPUs (AMD EPYC, Intel Xeon).", "HSE06 single point, 4 runs (168 atoms): 422 to 689 s each on 16 vCPUs (AMD EPYC, Intel Xeon)."]}